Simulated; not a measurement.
{"formula": "Rb2TcClF5", "space_group": "I4mm", "property": "magnetic ordering temperature, exchange couplings and magnons", "method": {"name": "r²SCAN fit to collinear orders' energies, with a classical Monte Carlo", "program": "The DFT code and UppASD 6.0.2", "known_error": "On insulators in our tests, it came within a quarter of the measured ordering temperature for 8 of 17, and was mostly too high."}, "notes": ["The couplings are from the energies of collinear orders, with the relaxed crystal held. 14 runs were made, in cells of up to 36 atoms. The k-meshes have 16 to 36 points.", "The magnons are from linear spin-wave theory without anisotropy.", "The Curie–Weiss temperature is much rougher than an ordering temperature, and can have the wrong sign where couplings compete.", "A coupling's neighbours are the number of such pairs that an atom of its first site has, on average.", "With the same couplings, quantum spins S would have mean-field and Curie–Weiss temperatures (S + 1)/S times as large as these classical ones.", "The remaining notes are on the crystal's structure and ground state.", "r²SCAN can choose the wrong magnetic order, or give one to a crystal that really has none."], "caution": "The crystal's structure or ground state is in some doubt; see the notes after the results.", "values": {"neel_temperature_K": 4.1, "mean_field_temperature_K": 5.4, "curie_weiss_temperature_K": -6.1, "model_keeps_the_order": true, "magnon_bandwidth_meV": 0.98, "fastest_magnon_speed_km_per_s": 0.62, "slowest_magnon_speed_km_per_s": 0.46, "mean_spins_with_what_they_induce_μB": {"Tc": 3.0}, "chief_couplings": [{"pair": "Tc–Tc", "distance_Å": 6.23, "neighbours": 8, "spins": "opposed", "J_meV": -0.19}, {"pair": "Tc–Tc", "distance_Å": 6.52, "neighbours": 4, "spins": "parallel", "J_meV": -0.02}, {"pair": "Tc–Tc", "distance_Å": 8.38, "neighbours": 2, "spins": "parallel", "J_meV": 0.0}, {"pair": "Tc–Tc", "distance_Å": 9.23, "neighbours": 4, "spins": "parallel", "J_meV": 0.0}]}, "structure": {"cell": {"a": 6.525, "c": 8.378}, "sites": [["Rb", "4b", 0, 0.5, 0], ["Tc", "2a", 0, 0, 0.243], ["Cl", "2a", 0, 0, 0.9627], ["F", "2a", 0, 0, 0.474], ["F", "8c", 0.2106, 0.2106, 0.2453]], "relaxed_in": "r²SCAN", "starting_structure": "a calculated one from the Alexandria database"}, "ground_state": {"method": "r²SCAN", "program": "dft", "energy_above_hull_meV_per_atom": 40, "magnetic_order": "antiferromagnetic"}, "notes_on_the_results": {"notes": ["They are fitted to E = −Σ J e·e over pairs of unit vectors, so a positive J favours parallel spins. There are 4 couplings, out to 9.2 Å, which take in those of longer bonds. The fit misses the energies by 0.00 meV per spin, where those energies span 1.5 meV per spin.", "All of one atom's couplings add up to: Tc +1.39 meV. In such a sum each counts as positive where it favours this order. In the model, parallel spins lie 1.5 meV per spin above this order, with the structure held.", "In the model this order is stable against every small turn, so no spiral, canting or other order lies lower.", "The remaining notes are on the crystal's structure and ground state.", "Without a U, the gap in r²SCAN of a compound with moments on an open d shell can be several times too narrow."]}, "run_times": {"this_property": ["r²SCAN single point, 10 runs (spin-polarised): from 25 s (18 atoms, 32 k-points) to 63 s (36 atoms, 16 k-points) on 4 vCPUs (Intel Xeon), summing to 6.3 min.", "r²SCAN single point, 4 runs (36 atoms, spin-polarised): from 13 s (16 k-points) to 17 s (18 k-points) on 16 vCPUs (Intel Xeon), summing to 60 s.", "UppASD, classical Heisenberg Monte Carlo temperature scan with the model's ground state and spin waves (2 spins and 18 couplings per cell, supercells of some thousands of spins): 23 s on 16 vCPUs (AMD EPYC).", "Together these used 47 vCPU-minutes."]}}